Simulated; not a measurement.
{"formula": "Tl3ReClF6", "space_group": "P4/mbm", "property": "magnetic ground state among collinear orders", "method": {"name": "r²SCAN", "program": "dft", "known_error": "On insulators without a U in our tests, it told rightly whether a magnet has a net moment or is an antiferromagnet in 124 of 135, missed measured ordered moments by 0.4 μB on average, and gave an order to 9 of 22 that really have none. Its competing phases and elements may have used any of our builds. Put on one zero, their energies agreed within 0.13 meV per atom in nine of ten, but about one magnetic run in fifty ended in another state."}, "notes": ["The moments are spins alone, and a site's is that within a sphere whose radius is about 0.4 of its atom's shortest bond. That holds only a third to three quarters of a 4d or 5d ion's spin.", "A label such as F1 counts that element's sites, in the structure's order.", "The values with spin–orbit coupling rest on a further run, with no atom moved and the spins started along c. All the others leave it out.", "With spin–orbit coupling a gap in r²SCAN is usually too narrow, so it needn't be nearer the real one than the gap without.", "The magnetic orders were compared without spin–orbit coupling, which is strong on Re, and can change which is lowest."], "caution": "Some of these results are doubtful; see the notes after them.", "values": {"magnetic_order": "ferromagnetic", "kind_of_order_is_decided_in_this_method": false, "net_moment_μB_per_formula_unit": 3.0, "magnetisation_T": 0.16, "site_moments_μB": {"Re": 1.48, "F1": 0.07, "F2": 0.07}, "with_spin_orbit": {"sizes_of_spin_moments_μB": {"Re": 1.45}, "net_spin_moment_μB_per_formula_unit": 2.94}, "without_it_on_the_same_k_points": {"sizes_of_spin_moments_μB": {"Re": 1.48}, "net_spin_moment_μB_per_formula_unit": 3.0}, "list_of_orders": [{"order": "spins opposed in none of the Re–Re pairs at 5.95 Å and all at 6.21 Å", "energy_meV_per_magnetic_atom": -0.1}, {"order": "parallel spins", "energy_meV_per_magnetic_atom": 0}, {"order": "spins opposed in half of the Re–Re pairs at 5.95 Å and all at 6.21 Å", "energy_meV_per_magnetic_atom": 0.0}, {"order": "spins opposed in all of the Re–Re pairs at 5.95 Å and all at 6.21 Å", "energy_meV_per_magnetic_atom": 0.1}]}, "structure": {"cell": {"a": 8.409, "c": 6.211}, "sites": [["Tl", "2a", 0, 0, 0], ["Tl", "4h", 0.1796, 0.6796, 0.5], ["Re", "2d", 0, 0.5, 0], ["Cl", "2b", 0, 0, 0.5], ["F", "4g", 0.1651, 0.6651, 0], ["F", "8k", 0.3864, 0.8864, 0.2301]], "relaxed_in": "r²SCAN", "starting_structure": "a calculated one from the Open Quantum Materials Database"}, "ground_state": {"method": "r²SCAN", "program": "dft", "energy_above_hull_meV_per_atom": 17}, "notes_on_the_results": {"notes": ["By their coarse meshes of k-points, the list's energies can be several meV off.", "The lowest orders that were compared lie within 1 meV per magnetic atom of each other, so in this method the crystal would order only below about 10 K, if at all, unless other pairs of spins couple more strongly.", "The magnetic order is undecided, since the lowest states are too close to rank with confidence. One of them has opposed spins and no net moment, and the values are for another.", "No state is clearly lower than this one, of those found from seven collinear starts. The list's distances and energies, per Re, are from rougher runs with fewer k-points, on the structure relaxed from parallel spins. With the full k-points, and relaxed only where that promised a gain, the best other state lies 0.1 meV per Re lower. That is so slight that parallel spins are shown by convention. The gap depends on the order: in r²SCAN and on the same k-points, another state, with opposed spins and no net moment, has a gap that is 0.05 eV wider. The list leaves out further states, from +0.2 up.", "Without a U, the gap in r²SCAN of a compound with moments on an open d shell can be several times too narrow."]}}